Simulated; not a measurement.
{"formula": "Ba2TiO4", "space_group": "P2_1/c", "property": "phonon spectrum", "method": {"name": "harmonic phonons by finite displacements in r²SCAN", "program": "The DFT code for the forces and phonopy 4.13 for the interpolation, with our own scripts for the force constants and sums", "known_error": "In our tests of r²SCAN on insulators without moments, the highest optical frequency at Γ, without any longitudinal shift, was typically 1.3% from the measured one (91 crystals) and the entropy at 298 K 1.2% (62), with nine in ten within about 6 and 4%, but one soft polar mode was 30% too low."}, "notes": ["The force constants are from frozen waves at 8 distinct wavevectors, on a superlattice that is at least 12 Å across.", "The LO–TO splitting is from Born charges and ε∞ found by perturbation theory with r²SCAN.", "The optical frequencies at Γ are without the shift of the longitudinal modes.", "The sums over the modes are given whether or not the crystal survives to each temperature, and leave out anharmonicity and thermal expansion.", "An instability between the calculated wavevectors could be missed, as could a weak one to a uniform strain.", "The Debye temperature is that of a Debye spectrum with the same mean frequency, and can lie far from the usual one, which rests on the sound waves.", "The dispersion's lines are in the reciprocal axes of the conventional cell, and run from Γ up to the wave that doubles the primitive cell. A point with * is interpolated, which is least sure for the lowest branches, and can make a real mode imaginary. At ζ = 0 the longitudinal modes have their shift for that direction.", "Wavevectors q are in the reciprocal axes of the conventional cell.", "The remaining notes are on the crystal's structure and ground state.", "In a wide-gap oxide of Ti, V, Nb, Ta, Mo or W, the gap in r²SCAN is typically 0 to 15% below the measured edge of absorption, by our tests."], "values": {"has_imaginary_modes": false, "highest_frequency_cm-1": 823, "optical_frequencies_at_gamma_cm-1": [48, 54, 56, 62, 71, 73, 76, 82, 83, 86, 86, 90, 90, 90, 96, 100, 101, 106, 108, 112, 119, 124, 126, 127, 135, 136, 143, 149, 149, 156, 158, 160, 161, 161, 165, 167, 172, 173, 176, 182, 184, 192, 199, 207, 207, 277, 279, 286, 289, 297, 310, 310, 313, 315, 327, 329, 333, 333, 339, 352, 358, 364, 365, 372, 374, 665, 674, 676, 678, 679, 683, 694, 701, 714, 715, 742, 751, 759, 762, 769, 772], "highest_longitudinal_frequency_at_gamma_cm-1": 823, "frequencies_at_zone_boundary_cm-1": {"q = (1/2, 0, 0)": [30, 43, 44, 60, 60, 66, 67, 68, 69, 72, 73, 74, 78, 82, 86, 88, 90, 95, 97, 98, 102, 112, 116, 120, 125, 127, 130, 142, 146, 146, 150, 150, 160, 165, 166, 167, 170, 178, 180, 183, 185, 185, 187, 191, 192, 198, 204, 205, 273, 277, 281, 283, 292, 296, 299, 310, 318, 321, 324, 335, 338, 340, 365, 372, 380, 384, 384, 384, 666, 677, 678, 680, 693, 695, 709, 710, 712, 722, 757, 760, 762, 763, 764, 791], "q = (0, 0, 1/2)": [32, 32, 36, 36, 63, 63, 68, 68, 76, 76, 84, 84, 86, 86, 89, 89, 96, 96, 96, 96, 101, 101, 119, 119, 122, 122, 134, 134, 140, 140, 150, 150, 158, 158, 159, 159, 166, 166, 173, 173, 179, 179, 182, 182, 201, 201, 224, 224, 284, 284, 284, 284, 306, 306, 316, 316, 320, 320, 332, 332, 342, 342, 352, 352, 363, 363, 375, 375, 671, 671, 677, 677, 686, 686, 706, 706, 727, 727, 760, 760, 764, 764, 770, 770], "q = (1/2, 0, 1/2)": [46, 46, 55, 55, 56, 56, 64, 64, 66, 66, 74, 74, 83, 83, 86, 86, 95, 95, 104, 104, 109, 109, 116, 116, 130, 130, 140, 140, 142, 142, 150, 150, 165, 165, 166, 166, 171, 171, 174, 174, 180, 180, 189, 189, 196, 196, 207, 207, 274, 274, 286, 286, 295, 295, 310, 310, 319, 319, 331, 331, 340, 340, 364, 364, 380, 380, 381, 381, 674, 674, 680, 680, 695, 695, 707, 707, 717, 717, 761, 761, 763, 763, 776, 776], "q = (0, 1/2, 0)": [46, 46, 52, 52, 54, 54, 74, 74, 82, 82, 83, 83, 90, 90, 94, 94, 98, 98, 105, 105, 112, 112, 124, 124, 130, 130, 133, 133, 143, 143, 150, 150, 156, 156, 158, 158, 162, 162, 172, 172, 180, 180, 194, 194, 210, 210, 211, 211, 282, 282, 289, 289, 297, 297, 317, 317, 324, 324, 331, 331, 332, 332, 343, 343, 353, 353, 360, 360, 667, 667, 678, 678, 682, 682, 702, 702, 737, 737, 751, 751, 766, 766, 805, 805], "q = (1/2, 1/2, 0)": [47, 47, 56, 56, 67, 67, 68, 68, 71, 71, 80, 80, 87, 87, 96, 96, 97, 97, 109, 109, 114, 114, 120, 120, 131, 131, 135, 135, 147, 147, 151, 151, 161, 161, 166, 166, 173, 173, 179, 179, 187, 187, 189, 189, 196, 196, 213, 213, 277, 277, 283, 283, 298, 298, 310, 310, 320, 320, 323, 323, 333, 333, 344, 344, 365, 365, 377, 377, 668, 668, 679, 679, 698, 698, 710, 710, 732, 732, 750, 750, 776, 776, 782, 782], "q = (0, 1/2, 1/2)": [55, 55, 55, 55, 62, 62, 63, 63, 81, 81, 85, 85, 93, 93, 93, 93, 100, 100, 102, 102, 113, 113, 122, 122, 129, 129, 135, 135, 140, 140, 150, 150, 155, 155, 157, 157, 164, 164, 173, 173, 180, 180, 195, 195, 205, 205, 209, 209, 286, 286, 288, 288, 305, 305, 314, 314, 323, 323, 333, 333, 334, 334, 345, 345, 346, 346, 359, 359, 671, 671, 678, 678, 685, 685, 696, 696, 743, 743, 748, 748, 766, 766, 801, 801], "q = (1/2, 1/2, 1/2)": [55, 55, 59, 59, 60, 60, 63, 63, 69, 69, 82, 82, 89, 89, 91, 91, 105, 105, 106, 106, 120, 120, 120, 120, 136, 136, 137, 137, 143, 143, 146, 146, 161, 161, 169, 169, 174, 174, 178, 178, 184, 184, 189, 189, 193, 193, 209, 209, 280, 280, 289, 289, 302, 302, 312, 312, 323, 323, 324, 324, 332, 332, 338, 338, 363, 363, 370, 370, 671, 671, 676, 676, 705, 705, 707, 707, 738, 738, 744, 744, 776, 776, 781, 781]}, "dispersion_cm-1": {"(ζ, 0, 0)": {"ζ = 0": [0, 0, 0, 48, 54, 56, 62, 71, 73, 76, 82, 83, 86, 86, 90, 90, 91, 96, 100, 101, 106, 108, 112, 124, 124, 126, 127, 136, 138, 143, 149, 155, 156, 158, 160, 161, 165, 166, 172, 173, 176, 182, 184, 192, 199, 207, 207, 236, 277, 280, 286, 289, 297, 310, 310, 313, 315, 327, 329, 333, 339, 345, 352, 358, 364, 365, 372, 374, 665, 675, 676, 679, 683, 694, 701, 709, 715, 742, 751, 759, 762, 768, 769, 790], "ζ = 1/4*": [34, 35, 51, 54, 59, 59, 64, 68, 73, 74, 75, 80, 83, 86, 86, 87, 88, 94, 97, 101, 105, 108, 114, 122, 124, 130, 134, 136, 141, 145, 146, 153, 162, 164, 164, 165, 165, 168, 170, 175, 175, 181, 186, 192, 197, 202, 203, 223, 274, 280, 287, 292, 297, 305, 306, 312, 313, 319, 323, 337, 345, 347, 356, 360, 367, 377, 378, 382, 665, 676, 677, 686, 688, 688, 707, 709, 714, 733, 752, 759, 761, 766, 767, 791], "ζ = 1/2": [30, 43, 44, 60, 60, 66, 67, 68, 69, 72, 73, 74, 78, 82, 86, 88, 90, 95, 97, 98, 102, 112, 116, 120, 125, 127, 130, 142, 146, 146, 150, 150, 160, 165, 166, 167, 170, 178, 180, 183, 185, 185, 187, 191, 192, 198, 204, 205, 273, 277, 281, 283, 292, 296, 299, 310, 318, 321, 324, 335, 338, 340, 365, 372, 380, 384, 384, 384, 666, 677, 678, 680, 693, 695, 709, 710, 712, 722, 757, 760, 762, 763, 764, 791]}, "(0, ζ, 0)": {"ζ = 0": [0, 0, 0, 48, 54, 56, 62, 71, 73, 76, 82, 84, 86, 86, 90, 90, 90, 96, 100, 101, 106, 108, 112, 119, 124, 126, 127, 135, 139, 143, 149, 149, 156, 158, 161, 161, 165, 167, 171, 173, 176, 182, 184, 192, 199, 207, 207, 243, 277, 279, 288, 290, 297, 310, 310, 313, 315, 327, 331, 333, 333, 339, 352, 358, 365, 372, 374, 376, 665, 674, 676, 679, 679, 683, 694, 714, 715, 742, 744, 759, 760, 762, 772, 823], "ζ = 1/4*": [26, 28, 49, 49, 53, 64, 69, 71, 74, 78, 80, 83, 86, 91, 92, 94, 97, 97, 102, 104, 105, 111, 120, 121, 125, 126, 133, 133, 139, 143, 149, 153, 154, 156, 158, 159, 162, 167, 170, 172, 175, 181, 189, 196, 202, 205, 207, 234, 276, 282, 290, 291, 297, 305, 312, 315, 318, 326, 327, 333, 333, 342, 348, 352, 358, 359, 364, 370, 666, 670, 678, 679, 681, 683, 692, 712, 726, 743, 746, 756, 762, 763, 784, 819], "ζ = 1/2": [46, 46, 52, 52, 54, 54, 74, 74, 82, 82, 83, 83, 90, 90, 94, 94, 98, 98, 105, 105, 112, 112, 124, 124, 130, 130, 133, 133, 143, 143, 150, 150, 156, 156, 158, 158, 162, 162, 172, 172, 180, 180, 194, 194, 210, 210, 211, 211, 282, 282, 289, 289, 297, 297, 317, 317, 324, 324, 331, 331, 332, 332, 343, 343, 353, 353, 360, 360, 667, 667, 678, 678, 682, 682, 702, 702, 737, 737, 751, 751, 766, 766, 805, 805]}, "(0, 0, ζ)": {"ζ = 0": [0, 0, 0, 48, 54, 56, 62, 71, 73, 76, 82, 83, 86, 86, 90, 90, 96, 100, 100, 104, 106, 108, 112, 119, 124, 127, 130, 136, 136, 143, 149, 156, 158, 159, 160, 161, 162, 165, 172, 173, 176, 181, 182, 192, 199, 207, 207, 236, 277, 279, 286, 289, 297, 310, 313, 315, 317, 327, 329, 333, 335, 344, 352, 358, 364, 365, 372, 376, 665, 675, 676, 679, 683, 694, 701, 710, 715, 742, 751, 759, 762, 769, 769, 773], "ζ = 1/4*": [17, 19, 36, 43, 50, 62, 65, 67, 74, 78, 83, 84, 86, 86, 90, 91, 95, 95, 100, 102, 103, 108, 113, 120, 121, 127, 132, 134, 137, 143, 150, 152, 157, 159, 159, 161, 162, 168, 172, 175, 176, 180, 181, 188, 199, 204, 212, 233, 279, 281, 286, 289, 300, 309, 313, 316, 317, 325, 331, 334, 335, 344, 352, 356, 364, 364, 373, 376, 667, 675, 676, 678, 684, 690, 703, 708, 719, 736, 757, 760, 761, 768, 769, 772], "ζ = 1/2": [32, 32, 36, 36, 63, 63, 68, 68, 76, 76, 84, 84, 86, 86, 89, 89, 96, 96, 96, 96, 101, 101, 119, 119, 122, 122, 134, 134, 140, 140, 150, 150, 158, 158, 159, 159, 166, 166, 173, 173, 179, 179, 182, 182, 201, 201, 224, 224, 284, 284, 284, 284, 306, 306, 316, 316, 320, 320, 332, 332, 342, 342, 352, 352, 363, 363, 375, 375, 671, 671, 677, 677, 686, 686, 706, 706, 727, 727, 760, 760, 764, 764, 770, 770]}}, "density_of_states": {"bin_width_cm-1": 50, "percent_of_modes": [3, 19, 15, 17, 3, 6, 12, 6, 0, 0, 0, 0, 0, 7, 5, 6, 0]}, "mean_frequency_cm-1": 286, "mean_frequency_by_element_cm-1": {"Ba": 98, "Ti": 388, "O": 355}, "debye_temperature_of_the_mean_frequency_K": 549, "widest_gap_cm-1": 280, "branch_groups": [{"branches": 48, "range_cm-1": [0, 243], "kinetic_energy_percent": {"Ba": 50, "O": 40, "Ti": 11}}, {"branches": 20, "range_cm-1": [271, 385], "kinetic_energy_percent": {"O": 86, "Ti": 13}}, {"branches": 16, "range_cm-1": [665, 823], "kinetic_energy_percent": {"O": 73, "Ti": 26}}], "zero_point_energy_meV_per_atom": 53.2, "vibrational_free_energy_meV_per_atom": {"50 K": 53, "100 K": 49, "200 K": 34, "298 K": 10, "600 K": -103, "1000 K": -310}, "vibrational_entropy_J_per_K_mol_atoms": {"50 K": 3.3, "100 K": 9.5, "200 K": 19.9, "298 K": 27.6, "600 K": 43.1, "1000 K": 55.4}, "isochoric_heat_capacity_J_per_K_mol_atoms": {"50 K": 6.1, "100 K": 12.1, "200 K": 17.8, "298 K": 20.5, "600 K": 23.5, "1000 K": 24.4}, "isochoric_specific_heat_at_298_K_J_per_g_K": 0.371, "mean_on_site_force_constant_N_per_m": {"Ba": 96, "Ti": 600, "O": 168}, "rms_displacement_along_one_axis_at_298_K_Å": {"Ba": 0.097, "Ti": 0.079, "O": 0.121}, "rms_displacement_along_one_axis_at_0_K_Å": {"Ba": 0.039, "Ti": 0.04, "O": 0.068}, "rms_displacement_by_axis_at_298_K_Å": {"Ba": {"a": 0.104, "b": 0.086, "c": 0.1}, "Ti": {"a": 0.08, "b": 0.075, "c": 0.081}, "O": {"a": 0.124, "b": 0.115, "c": 0.126}}}, "measured": ["Measured: heat capacity 145.59 J/(mol K) (298 K).", "Measured: heat capacity 36.48 cal/(mol K) (298 K).", "Measured: standard entropy 196.6 J/(mol K) (monoclinic, 298 K).", "Measured: standard entropy 196.6 J/(mol K) (298.16 K, low-temperature heat capacity)."], "structure": {"cell": {"a": 6.148, "b": 7.682, "c": 11.873, "beta": 117.45}, "sites": [["Ba", "4e", 0.0251, -0.0011, 0.3007], ["Ba", "4e", 0.3069, 0.1594, 0.0743], ["Ti", "4e", 0.3434, 0.72, 0.0828], ["O", "4e", 0.1424, 0.6755, 0.6375], ["O", "4e", 0.2591, 0.6813, 0.4281], ["O", "4e", 0.2791, 0.0091, 0.5655], ["O", "4e", 0.3336, 0.2397, 0.8116]], "relaxed_in": "r²SCAN", "starting_structure": "a measured one from the Crystallography Open Database"}, "ground_state": {"method": "r²SCAN", "program": "dft", "energy_above_hull_meV_per_atom": 0, "magnetic_order": "none"}, "notes_on_the_results": {"notes": ["The zone's boundary is listed only where a wave doubles the cell. The softest mode there has 67% of its kinetic energy on Ba and 33% on O. O moves furthest."]}, "run_times": {"this_property": ["r²SCAN single point (28 atoms, 32 k-points): 37 s on 4 vCPUs (AMD EPYC).", "r²SCAN single point, 189 runs: from 11 s (28 atoms, 32 k-points) to 45 s (56 atoms, 16 k-points) on 16 vCPUs (AMD EPYC), summing to 91 min.", "r²SCAN DFPT permittivity and Born charges with their ground state (28 atoms, 24 k-points, further k-points of its own for the field's response): 57 s on 16 vCPUs (AMD EPYC).", "phonopy, phonon spectrum and thermal properties from given force constants (28 atoms): 6 s on 4 vCPUs (AMD EPYC).", "phonopy, phonon density of states from given force constants (28 atoms): 3 s on 4 vCPUs (AMD EPYC).", "phonopy, phonon dispersion from given force constants (28 atoms): 2 s on 4 vCPUs (AMD EPYC).", "Together these used 25 vCPU-hours."]}}